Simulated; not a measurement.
{"formula": "Sr3In2P4", "space_group": "Pnnm", "property": "self-trapping of a carrier as a small polaron", "of": {"carrier": "electron"}, "method": {"name": "r²SCAN+rVV10 supercell at one k-point, searched from several distortions in PBEsol, with the carrier's self-interaction avoided by taking its energy from an orbital of the distorted, neutral cell and its forces from a run with a twentieth of it, and corrected for the cell's size", "program": "VASP 6.6.1, with our DFT code for the permittivities, and pydefect 0.10.1 for the correction", "known_error": "In 34 cases in oxides and halides, of which only three were free holes, it agreed with measurement on whether a carrier traps itself."}, "notes": ["A starting distortion around a single atom was calculated for In and Sr, and for no other element.", "Only a few of the crystal's bonds and sites were distorted, so a trap elsewhere isn't ruled out."], "caution": "The crystal's structure or ground state is in some doubt; see the notes after the results.", "structure": {"cell": {"a": 6.849, "b": 16.289, "c": 4.297}, "sites": [["Sr", "2a", 0, 0, 0], ["Sr", "4g", 0.2883, 0.1985, 0], ["In", "4g", 0.1341, 0.4146, 0], ["P", "4g", 0.2388, 0.5676, 0], ["P", "4g", 0.2453, 0.8339, 0]], "relaxed_in": "r²SCAN+rVV10", "starting_structure": "a calculated one from the Materials Project"}, "values": {"trapping_energy_eV": 0.0}, "ground_state": {"method": "r²SCAN+rVV10", "program": "our DFT code", "energy_above_hull_meV_per_atom": 0, "magnetic_order": "none"}, "notes_on_the_results": {"notes": ["The supercell has 72 atoms, and its images lie 11.0 Å apart. In that cell, at one mean-value k-point, away from Γ, VASP relaxed four starting distortions with PBEsol, in which none bound the electron, and then the likeliest of them with r²SCAN+rVV10. In r²SCAN+rVV10, at that k-point, the undistorted cell's lowest empty orbital is 41% on P, 36% on In and 23% on Sr, counting only what lies within spheres about the atoms, which would miss much of it if it is s-like.", "No self-trapped electron was found. Held on and around one In (one with 4 P neighbours), it costs 0.70 eV more than a free electron at the conduction-band bottom, and is on the verge of spreading out. So the trapping energy is given as 0. A large polaron, wider than the cell, isn't ruled out.", "The remaining notes are on the crystal's structure and ground state.", "Learned potentials relaxed some other structures of this formula and put them higher, and DFT didn't calculate them, so one may still be lower.", "At its size, the gap in r²SCAN+rVV10 is typically 20 to 40% too narrow, by our tests, and can be under half the real one."]}, "run_times": {"this_property": ["Our DFT code, r²SCAN single point, 2 runs (18 atoms): 14 s (24 k-points) and 25 s (84 k-points) on 4 vCPUs (AMD EPYC).", "Our DFT code, r²SCAN single point with band energies (18 atoms, 24 k-points, bands at 44 k-points): 10 s on 16 vCPUs (AMD EPYC).", "Our DFT code, r²SCAN single point with band energies (18 atoms, 24 k-points, bands at 4 k-points): 10 s on 4 vCPUs (AMD EPYC).", "Our DFT code, r²SCAN DFPT Γ-point phonons, permittivity and Born charges with their ground state (18 atoms, 48 k-points, 234-point k-mesh for the density and further k-points of its own for the field's response): 3.0 min on 16 vCPUs (AMD EPYC).", "pydefect, finite-size charge corrections, 3 runs: 4 s each on 4 vCPUs (AMD EPYC), summing to 12 s."]}}